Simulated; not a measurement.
{"material": "amorphous Hf₀.₈Si₀.₂O₂ on SiGe", "family": "amorphous insulators on silicon, germanium and other cubic channels", "design": {"channel": "SiGe", "host": "Hf", "guest": "Si", "share": 0.2, "nitrogen": 0}, "what": "one periodic stack of amorphous Hf₀.₈Si₀.₂O₂ and SiGe(001), with two interfaces", "formula": "Hf32Ge44O96Si52", "method": "A stack is periodic, with two abrupt interfaces on SiGe(001), and has no native oxide, interlayer, hydrogen or fixed charge. The insulator has just enough extra anions to take the electrons of the faces' cut bonds. The channel is an unstrained, ordered cell of eight atoms, and not a random alloy. The insulator was melted and quenched between the faces by the learned potential PET-MAD, with every mass set to 25 u, under restraints that keep the channel whole, its back bonds free of anions, the anions apart and the film unpolarised. Then r²SCAN relaxed it for up to about eight steps at one k-point, with the channel's inner planes held, and lined up the two sides by the potentials at their atoms. The insulator's edges are medians over 6 cells of the glass alone, which PET-MAD quenched and r²SCAN relaxed. They are from PBE0 with 1/ε∞ of exact exchange, in one snapshot of PET-MAD's zero-point and 300 K vibrations. The channel's edges are HSE06's at r²SCAN's lattice, with the valence edge raised as spin–orbit coupling raises r²SCAN's. The code is our DFT code, but for the channel's lattice and spin–orbit shift and the glass's ε∞, which are VASP's.", "check_against_measurements": {"summary": "This method failed its check, against internal photoemission from one group on 12 channels and photoemission from seven groups on silicon. Between channels, a change in the insulator's conduction edge over the channel's valence edge was 0.68 eV off (root mean square), where 0.5 was allowed and predicting no change gives 0.70. A change of insulator was 0.69 eV off for electrons, against 0.64, and 0.87 for holes, against 0.92. Without silica, both were about twice as far off as predicting no change. Against internal photoemission, the conduction edges of insulators other than silica lay 0.5 eV too low on silicon, on average, and 0.5 eV too high on germanium. Barriers for holes were 0.7 eV too high on average, and Al₂O₃'s and HfO₂'s on silicon 0.9 to 2.3 eV too high. Nine of the alloy channels weren't compared, SiGe among them. The channel's gap, which the barrier for electrons subtracts, is unchecked, as are the density, the permittivity and the bonds.", "properties": {}}, "caveats": ["The potential feels no long-range field, and it sets where the ions near the interface end up, and so the interface's dipole. Melting eight pairs again in r²SCAN moved their mean barriers by up to 0.7 eV, and the standard errors leave that out.", "A stack has a gap if r²SCAN gives it over 0.3 eV at its one k-point. The others are averaged in, and the mean is unsound if they are the majority.", "By our own rule, a cell is partly crystallised if its cations' strongest Bragg peak is over half a perfect crystal's. Glassy ones have 0.15 to 0.4 of it, and some lie between.", "The hybrid's gaps of these glasses can miss those of real films by about 2 eV either way. Silica's is 9.9 eV against a measured 8.9 (Afanas'ev and Stesmans, 2000)."], "this_stack": {"electron_barrier_ev": 2.499, "hole_barrier_ev": 3.219, "r2scan_gap_at_one_k_point_ev": 0.417}, "mean_of_all_stacks": {"electron_barrier_ev": 2.363, "hole_barrier_ev": 3.356, "percent_with_a_gap": 100.0}, "partly_crystallised": false, "strongest_bragg_peak_of_the_cations": 0.223, "mean_atom_of_the_channel_faces": {"bonds_to_insulator_anions": 1.938, "bonds_to_insulator_cations": 0.0, "bonds_along_the_face": 0.0, "share_with_under_four_bonds": 0.125}, "largest_force_left_ev_angstrom": 0.09, "quench_ps": 13.8, "structure_from_learned_potential": {"lattice_angstrom": [[11.106, 0.0, 0.0], [0.0, 11.106, 0.0], [0.0, 0.0, 31.978]], "sites_fractional": [["Si", 0.0065, 0.9799, 0.4367], ["Ge", 0.2669, 0.2682, 0.436], ["Si", 0.995, 0.4882, 0.4257], ["Ge", 0.1996, 0.6989, 0.4325], ["Si", 0.5024, 0.9855, 0.4367], ["Ge", 0.7811, 0.2903, 0.4383], ["Si", 0.4634, 0.5005, 0.4393], ["Ge", 0.7788, 0.7748, 0.4315], ["Si", 0.1255, 0.3674, 0.3874], ["Ge", 0.384, 0.1199, 0.394], ["Si", 0.1181, 0.8647, 0.3896], ["Ge", 0.3687, 0.622, 0.3885], ["Si", 0.6175, 0.3885, 0.3973], ["Ge", 0.8891, 0.1284, 0.3963], ["Si", 0.6274, 0.8806, 0.3899], ["Ge", 0.8774, 0.6237, 0.3872], ["Si", 0.0022, 0.2448, 0.3471], ["Ge", 0.248, 0.9992, 0.3497], ["Si", 0.0006, 0.7483, 0.3451], ["Ge", 0.2458, 0.498, 0.3452], ["Si", 0.5066, 0.2521, 0.3507], ["Ge", 0.7534, 0.0086, 0.349], ["Si", 0.503, 0.7502, 0.3485], ["Ge", 0.7397, 0.5003, 0.3481], ["Si", 0.1223, 0.125, 0.3039], ["Ge", 0.3778, 0.375, 0.3039], ["Si", 0.1223, 0.625, 0.3039], ["Ge", 0.3778, 0.875, 0.3039], ["Si", 0.6223, 0.125, 0.3039], ["Ge", 0.8778, 0.375, 0.3039], ["Si", 0.6223, 0.625, 0.3039], ["Ge", 0.8778, 0.875, 0.3039], ["Si", 0.0027, 0.0, 0.2605], ["Ge", 0.2472, 0.25, 0.2605], ["Si", 0.0027, 0.5, 0.2605], ["Ge", 0.2472, 0.75, 0.2605], ["Si", 0.5027, 0.0, 0.2605], ["Ge", 0.7472, 0.25, 0.2605], ["Si", 0.5027, 0.5, 0.2605], ["Ge", 0.7472, 0.75, 0.2605], ["Si", 0.1223, 0.375, 0.2171], ["Ge", 0.3778, 0.125, 0.2171], ["Si", 0.1223, 0.875, 0.2171], ["Ge", 0.3778, 0.625, 0.2171], ["Si", 0.6223, 0.375, 0.2171], ["Ge", 0.8778, 0.125, 0.2171], ["Si", 0.6223, 0.875, 0.2171], ["Ge", 0.8778, 0.625, 0.2171], ["Si", 0.0027, 0.25, 0.1736], ["Ge", 0.2472, 0.0, 0.1736], ["Si", 0.0027, 0.75, 0.1736], ["Ge", 0.2472, 0.5, 0.1736], ["Si", 0.5027, 0.25, 0.1736], ["Ge", 0.7472, 0.0, 0.1736], ["Si", 0.5027, 0.75, 0.1736], ["Ge", 0.7472, 0.5, 0.1736], ["Si", 0.1223, 0.125, 0.1302], ["Ge", 0.3778, 0.375, 0.1302], ["Si", 0.1223, 0.625, 0.1302], ["Ge", 0.3778, 0.875, 0.1302], ["Si", 0.6223, 0.125, 0.1302], ["Ge", 0.8778, 0.375, 0.1302], ["Si", 0.6223, 0.625, 0.1302], ["Ge", 0.8778, 0.875, 0.1302], ["Si", 0.9996, 0.0025, 0.0852], ["Ge", 0.2469, 0.2483, 0.0859], ["Si", 0.0057, 0.4982, 0.0858], ["Ge", 0.244, 0.7523, 0.0875], ["Si", 0.5102, 0.9927, 0.0891], ["Ge", 0.7519, 0.2453, 0.0867], ["Si", 0.5089, 0.4987, 0.0859], ["Ge", 0.749, 0.748, 0.0829], ["Si", 0.1167, 0.3662, 0.0406], ["Ge", 0.3824, 0.1142, 0.0491], ["Si", 0.1232, 0.8786, 0.0423], ["Ge", 0.3863, 0.6354, 0.0473], ["Si", 0.6302, 0.3704, 0.0426], ["Ge", 0.8936, 0.1424, 0.0404], ["Si", 0.6205, 0.8786, 0.0401], ["Ge", 0.8912, 0.6259, 0.0399], ["Si", 0.0139, 0.2945, 0.9766], ["Ge", 0.2553, 0.0046, 0.9991], ["Si", 0.0392, 0.7284, 0.9956], ["Ge", 0.248, 0.5172, 0.0051], ["Si", 0.5159, 0.2228, 0.0059], ["Ge", 0.7357, 0.0327, 0.0], ["Si", 0.4625, 0.7838, 0.9996], ["Ge", 0.7836, 0.4755, 0.9981], ["O", 0.7549, 0.2691, 0.6063], ["O", 0.0947, 0.0228, 0.4734], ["O", 0.9725, 0.2421, 0.8227], ["O", 0.5, 0.7019, 0.9612], ["O", 0.3493, 0.3105, 0.7721], ["O", 0.0619, 0.7366, 0.6097], ["Hf", 0.702, 0.1098, 0.736], ["O", 0.2654, 0.2566, 0.62], ["O", 0.9304, 0.3206, 0.7473], ["O", 0.8984, 0.3839, 0.9726], ["O", 0.2182, 0.1597, 0.8927], ["Si", 0.3156, 0.537, 0.9058], ["O", 0.508, 0.1856, 0.6252], ["O", 0.2833, 0.8179, 0.8639], ["O", 0.6757, 0.7318, 0.7217], ["O", 0.4816, 0.5713, 0.7221], ["O", 0.2566, 0.084, 0.7026], ["O", 0.3645, 0.5195, 0.8053], ["O", 0.7459, 0.5988, 0.6636], ["Hf", 0.0553, 0.0471, 0.7176], ["O", 0.2936, 0.8682, 0.5451], ["Hf", 0.3993, 0.2025, 0.5719], ["O", 0.712, 0.5475, 0.9567], ["O", 0.1534, 0.9459, 0.9095], ["O", 0.5262, 0.8454, 0.543], ["O", 0.8523, 0.5485, 0.7322], ["O", 0.1362, 0.3308, 0.9507], ["O", 0.5185, 0.7092, 0.6351], ["O", 0.0057, 0.7702, 0.9483], ["O", 0.4366, 0.6012, 0.8872], ["Hf", 0.2982, 0.2861, 0.9282], ["O", 0.6818, 0.5512, 0.8682], ["Hf", 0.4236, 0.8491, 0.5937], ["O", 0.1259, 0.8955, 0.7467], ["Si", 0.5029, 0.1283, 0.8696], ["Hf", 0.2821, 0.9959, 0.8589], ["O", 0.0564, 0.1798, 0.6675], ["Hf", 0.5257, 0.2769, 0.6795], ["O", 0.0236, 0.6359, 0.6877], ["O", 0.6516, 0.3675, 0.7112], ["Hf", 0.4757, 0.5231, 0.5894], ["Hf", 0.1692, 0.9875, 0.5325], ["O", 0.424, 0.1493, 0.8241], ["O", 0.8097, 0.8006, 0.5768], ["Hf", 0.6721, 0.7964, 0.782], ["O", 0.874, 0.8005, 0.7628], ["Hf", 0.8777, 0.1942, 0.6548], ["O", 0.9953, 0.8961, 0.5405], ["Hf", 0.4129, 0.7169, 0.6888], ["O", 0.3664, 0.8557, 0.7236], ["Si", 0.2602, 0.3836, 0.6471], ["O", 0.2998, 0.7654, 0.6397], ["Hf", 0.4127, 0.7515, 0.5056], ["O", 0.5059, 0.1553, 0.7287], ["O", 0.7783, 0.9868, 0.9499], ["O", 0.573, 0.1438, 0.5488], ["Hf", 0.8288, 0.8674, 0.5205], ["O", 0.3016, 0.4097, 0.8794], ["O", 0.3482, 0.359, 0.6886], ["O", 0.1289, 0.4404, 0.6579], ["O", 0.4178, 0.2674, 0.9723], ["O", 0.3596, 0.8788, 0.9867], ["O", 0.3214, 0.4835, 0.9531], ["Hf", 0.3759, 0.6918, 0.8298], ["O", 0.9587, 0.0425, 0.7782], ["Hf", 0.0471, 0.0852, 0.9027], ["O", 0.6842, 0.1544, 0.6721], ["Si", 0.8647, 0.2998, 0.7915], ["Hf", 0.2047, 0.0765, 0.64], ["O", 0.8949, 0.8909, 0.453], ["O", 0.5152, 0.775, 0.8108], ["O", 0.9836, 0.1672, 0.9523], ["Hf", 0.1163, 0.7695, 0.8983], ["O", 0.8725, 0.0855, 0.7072], ["O", 0.9122, 0.9973, 0.8733], ["Hf", 0.9366, 0.8882, 0.8138], ["O", 0.4325, 0.8777, 0.4582], ["O", 0.7564, 0.2047, 0.7837], ["O", 0.1088, 0.0504, 0.8372], ["O", 0.2008, 0.6142, 0.8941], ["Hf", 0.8695, 0.7168, 0.7067], ["O", 0.3525, 0.0173, 0.6095], ["Hf", 0.6139, 0.639, 0.9174], ["O", 0.8992, 0.4012, 0.4509], ["Si", 0.6565, 0.1247, 0.5067], ["O", 0.768, 0.8648, 0.8314], ["O", 0.3762, 0.3856, 0.448], ["O", 0.7251, 0.2439, 0.4885], ["O", 0.7531, 0.0267, 0.523], ["O", 0.1413, 0.4567, 0.7459], ["O", 0.8425, 0.8185, 0.6552], ["Hf", 0.3111, 0.482, 0.7442], ["O", 0.2689, 0.6167, 0.7002], ["Hf", 0.1657, 0.6382, 0.6457], ["O", 0.1036, 0.0277, 0.5899], ["O", 0.147, 0.1626, 0.7653], ["Hf", 0.9954, 0.4515, 0.7096], ["O", 0.2789, 0.133, 0.5332], ["O", 0.6538, 0.9573, 0.7574], ["O", 0.4285, 0.021, 0.8918], ["Hf", 0.6633, 0.0918, 0.6083], ["O", 0.0746, 0.9492, 0.6635], ["O", 0.8163, 0.4178, 0.8154], ["Si", 0.6902, 0.4867, 0.8244], ["O", 0.6177, 0.1374, 0.9845], ["O", 0.7458, 0.7446, 0.4838], ["O", 0.265, 0.7306, 0.7829], ["Hf", 0.6983, 0.7449, 0.6221], ["Hf", 0.9731, 0.8906, 0.6095], ["O", 0.0265, 0.7724, 0.8473], ["O", 0.088, 0.5834, 0.4474], ["O", 0.3114, 0.5033, 0.6222], ["Hf", 0.6636, 0.5422, 0.7256], ["Hf", 0.3425, 0.1325, 0.7565], ["O", 0.4009, 0.6603, 0.5616], ["O", 0.6668, 0.5682, 0.5873], ["O", 0.5565, 0.4231, 0.6394], ["O", 0.6688, 0.7975, 0.9041], ["O", 0.147, 0.6311, 0.9863], ["Si", 0.0506, 0.1358, 0.8018], ["O", 0.3087, 0.9723, 0.7912], ["O", 0.8834, 0.3805, 0.6614], ["O", 0.2441, 0.7327, 0.4822], ["O", 0.4856, 0.5967, 0.4758], ["O", 0.6405, 0.0886, 0.8681], ["Hf", 0.7391, 0.9539, 0.8913], ["Hf", 0.7311, 0.44, 0.6274], ["O", 0.6071, 0.9196, 0.6174], ["O", 0.4372, 0.3721, 0.5599], ["O", 0.5816, 0.3897, 0.818], ["O", 0.6728, 0.5895, 0.7875], ["Si", 0.2617, 0.859, 0.7595], ["Hf", 0.4174, 0.3504, 0.8302], ["O", 0.8467, 0.051, 0.6153], ["O", 0.4672, 0.2604, 0.8881], ["O", 0.5779, 0.0741, 0.4675]]}, "structure_after_r2scan": {"lattice_angstrom": [[11.106, 0.0, 0.0], [0.0, 11.106, 0.0], [0.0, 0.0, 31.978]], "sites_fractional": [["Si", 0.0002, 0.986, 0.4355], ["Ge", 0.2793, 0.2836, 0.4249], ["Si", 0.9932, 0.4951, 0.4274], ["Ge", 0.1961, 0.7043, 0.4337], ["Si", 0.5085, 0.9857, 0.4361], ["Ge", 0.7817, 0.2968, 0.4387], ["Si", 0.4639, 0.5049, 0.4393], ["Ge", 0.7748, 0.7798, 0.4318], ["Si", 0.1188, 0.3753, 0.3862], ["Ge", 0.3858, 0.1157, 0.3934], ["Si", 0.1129, 0.8654, 0.3907], ["Ge", 0.3656, 0.6273, 0.3902], ["Si", 0.619, 0.3926, 0.3986], ["Ge", 0.8853, 0.1347, 0.3967], ["Si", 0.6277, 0.8804, 0.3888], ["Ge", 0.8755, 0.6288, 0.3884], ["Si", 0.0011, 0.2448, 0.3465], ["Ge", 0.245, 0.9968, 0.3495], ["Si", 0.9998, 0.7488, 0.345], ["Ge", 0.2491, 0.5012, 0.345], ["Si", 0.5079, 0.2558, 0.3508], ["Ge", 0.7546, 0.0095, 0.3485], ["Si", 0.5014, 0.7499, 0.3481], ["Ge", 0.7408, 0.5015, 0.3482], ["Si", 0.1223, 0.125, 0.3039], ["Ge", 0.3778, 0.375, 0.3039], ["Si", 0.1223, 0.625, 0.3039], ["Ge", 0.3778, 0.875, 0.3039], ["Si", 0.6223, 0.125, 0.3039], ["Ge", 0.8778, 0.375, 0.3039], ["Si", 0.6223, 0.625, 0.3039], ["Ge", 0.8778, 0.875, 0.3039], ["Si", 0.0027, 0.0, 0.2605], ["Ge", 0.2472, 0.25, 0.2605], ["Si", 0.0027, 0.5, 0.2605], ["Ge", 0.2472, 0.75, 0.2605], ["Si", 0.5027, 0.0, 0.2605], ["Ge", 0.7472, 0.25, 0.2605], ["Si", 0.5027, 0.5, 0.2605], ["Ge", 0.7472, 0.75, 0.2605], ["Si", 0.1223, 0.375, 0.2171], ["Ge", 0.3778, 0.125, 0.2171], ["Si", 0.1223, 0.875, 0.2171], ["Ge", 0.3778, 0.625, 0.2171], ["Si", 0.6223, 0.375, 0.2171], ["Ge", 0.8778, 0.125, 0.2171], ["Si", 0.6223, 0.875, 0.2171], ["Ge", 0.8778, 0.625, 0.2171], ["Si", 0.0027, 0.25, 0.1736], ["Ge", 0.2472, 0.0, 0.1736], ["Si", 0.0027, 0.75, 0.1736], ["Ge", 0.2472, 0.5, 0.1736], ["Si", 0.5027, 0.25, 0.1736], ["Ge", 0.7472, 0.0, 0.1736], ["Si", 0.5027, 0.75, 0.1736], ["Ge", 0.7472, 0.5, 0.1736], ["Si", 0.1223, 0.125, 0.1302], ["Ge", 0.3778, 0.375, 0.1302], ["Si", 0.1223, 0.625, 0.1302], ["Ge", 0.3778, 0.875, 0.1302], ["Si", 0.6223, 0.125, 0.1302], ["Ge", 0.8778, 0.375, 0.1302], ["Si", 0.6223, 0.625, 0.1302], ["Ge", 0.8778, 0.875, 0.1302], ["Si", 0.9946, 0.0052, 0.0859], ["Ge", 0.2438, 0.2507, 0.0868], ["Si", 0.0054, 0.4979, 0.0851], ["Ge", 0.2469, 0.749, 0.088], ["Si", 0.512, 0.9909, 0.0886], ["Ge", 0.7515, 0.2448, 0.0864], ["Si", 0.5095, 0.4983, 0.0864], ["Ge", 0.7493, 0.7492, 0.0836], ["Si", 0.1196, 0.3675, 0.0395], ["Ge", 0.3894, 0.1275, 0.0506], ["Si", 0.1091, 0.8695, 0.0443], ["Ge", 0.3897, 0.6335, 0.0471], ["Si", 0.6317, 0.3736, 0.0417], ["Ge", 0.8998, 0.1502, 0.0398], ["Si", 0.6295, 0.8816, 0.0389], ["Ge", 0.8868, 0.6251, 0.0396], ["Si", 0.0231, 0.3077, 0.9757], ["Ge", 0.2755, 0.9733, 0.017], ["Si", 0.0356, 0.7207, 0.9956], ["Ge", 0.2531, 0.5167, 0.0049], ["Si", 0.5221, 0.2271, 0.0044], ["Ge", 0.7459, 0.0375, 0.9991], ["Si", 0.4759, 0.7777, 0.0023], ["Ge", 0.7822, 0.4783, 0.9959], ["O", 0.7465, 0.2816, 0.6025], ["O", 0.0896, 0.0299, 0.472], ["O", 0.9611, 0.2618, 0.8187], ["O", 0.5083, 0.6997, 0.9625], ["O", 0.3382, 0.3219, 0.7694], ["O", 0.0541, 0.752, 0.6088], ["Hf", 0.6885, 0.1267, 0.7342], ["O", 0.2545, 0.2712, 0.6187], ["O", 0.9161, 0.3337, 0.7426], ["O", 0.9022, 0.3904, 0.9722], ["O", 0.2268, 0.1423, 0.9058], ["Si", 0.315, 0.5436, 0.9057], ["O", 0.5032, 0.2005, 0.6225], ["O", 0.2691, 0.8158, 0.8644], ["O", 0.6594, 0.7449, 0.7172], ["O", 0.4681, 0.5835, 0.7193], ["O", 0.2449, 0.0941, 0.7016], ["O", 0.3573, 0.5292, 0.8029], ["O", 0.739, 0.6135, 0.6589], ["Hf", 0.0463, 0.0587, 0.7174], ["O", 0.293, 0.8859, 0.5435], ["Hf", 0.3886, 0.2171, 0.5709], ["O", 0.7147, 0.5466, 0.9525], ["O", 0.1346, 0.9406, 0.9088], ["O", 0.5255, 0.8431, 0.5453], ["O", 0.8381, 0.5602, 0.7279], ["O", 0.14, 0.3455, 0.9471], ["O", 0.5077, 0.7194, 0.6339], ["O", 1.0, 0.7621, 0.9487], ["O", 0.4323, 0.6139, 0.8866], ["Hf", 0.304, 0.2909, 0.9263], ["O", 0.6831, 0.5806, 0.8623], ["Hf", 0.4125, 0.865, 0.593], ["O", 0.117, 0.9051, 0.7452], ["Si", 0.503, 0.1315, 0.8613], ["Hf", 0.2676, 0.9938, 0.861], ["O", 0.0457, 0.1936, 0.6672], ["Hf", 0.5178, 0.2895, 0.6774], ["O", 0.0133, 0.6494, 0.6856], ["O", 0.6312, 0.3724, 0.717], ["Hf", 0.4671, 0.5413, 0.5897], ["Hf", 0.1632, 0.0005, 0.5311], ["O", 0.4429, 0.1664, 0.8148], ["O", 0.8037, 0.8112, 0.5749], ["Hf", 0.6595, 0.8082, 0.7775], ["O", 0.8581, 0.8086, 0.7594], ["Hf", 0.8671, 0.2067, 0.6546], ["O", 0.9857, 0.9121, 0.5393], ["Hf", 0.4038, 0.7335, 0.6883], ["O", 0.3602, 0.8707, 0.7253], ["Si", 0.2503, 0.3979, 0.6455], ["O", 0.2911, 0.7841, 0.6395], ["Hf", 0.4102, 0.7554, 0.5054], ["O", 0.4928, 0.1634, 0.7244], ["O", 0.7904, 0.0047, 0.9472], ["O", 0.5573, 0.1594, 0.5452], ["Hf", 0.8202, 0.8818, 0.5195], ["O", 0.3048, 0.4178, 0.8781], ["O", 0.3389, 0.3724, 0.6865], ["O", 0.1187, 0.4546, 0.6558], ["O", 0.4199, 0.266, 0.9714], ["O", 0.3684, 0.8734, 0.9887], ["O", 0.3302, 0.4899, 0.9529], ["Hf", 0.3701, 0.6988, 0.8282], ["O", 0.9604, 0.0475, 0.7823], ["Hf", 0.0402, 0.0885, 0.9042], ["O", 0.6778, 0.1734, 0.6702], ["Si", 0.8536, 0.3147, 0.7876], ["Hf", 0.1933, 0.091, 0.6392], ["O", 0.8857, 0.9025, 0.4533], ["O", 0.5056, 0.7859, 0.8089], ["O", 0.9948, 0.1747, 0.9551], ["Hf", 0.1021, 0.7646, 0.896], ["O", 0.8632, 0.0992, 0.7086], ["O", 0.9112, 0.0015, 0.8704], ["Hf", 0.9213, 0.888, 0.8111], ["O", 0.4359, 0.8842, 0.4599], ["O", 0.7471, 0.2163, 0.7826], ["O", 0.1153, 0.1008, 0.8427], ["O", 0.1931, 0.6136, 0.8973], ["Hf", 0.8562, 0.7275, 0.7023], ["O", 0.3432, 0.0355, 0.6084], ["Hf", 0.6167, 0.6477, 0.9154], ["O", 0.8999, 0.4056, 0.4528], ["Si", 0.6508, 0.1351, 0.5064], ["O", 0.754, 0.8709, 0.8297], ["O", 0.3727, 0.3899, 0.4503], ["O", 0.7247, 0.2512, 0.4892], ["O", 0.7401, 0.0408, 0.5301], ["O", 0.1302, 0.4707, 0.7435], ["O", 0.8295, 0.8341, 0.6525], ["Hf", 0.3004, 0.4941, 0.7417], ["O", 0.2574, 0.6362, 0.6997], ["Hf", 0.1582, 0.6535, 0.6446], ["O", 0.0965, 0.0385, 0.5887], ["O", 0.1379, 0.1745, 0.7645], ["Hf", 0.9849, 0.466, 0.7066], ["O", 0.2669, 0.1486, 0.532], ["O", 0.6451, 0.9723, 0.7558], ["O", 0.4314, 0.0149, 0.8787], ["Hf", 0.6572, 0.1064, 0.6038], ["O", 0.0634, 0.9634, 0.6626], ["O", 0.8077, 0.4352, 0.8108], ["Si", 0.6834, 0.5064, 0.8199], ["O", 0.6207, 0.1368, 0.985], ["O", 0.7387, 0.7542, 0.4843], ["O", 0.2549, 0.7431, 0.7834], ["Hf", 0.6855, 0.7621, 0.6188], ["Hf", 0.9638, 0.9051, 0.6079], ["O", 0.0127, 0.7737, 0.8448], ["O", 0.0894, 0.5846, 0.45], ["O", 0.3042, 0.5195, 0.6227], ["Hf", 0.6502, 0.5506, 0.7188], ["Hf", 0.3344, 0.1434, 0.755], ["O", 0.3833, 0.6707, 0.5614], ["O", 0.6545, 0.5851, 0.5833], ["O", 0.5625, 0.4405, 0.6407], ["O", 0.6731, 0.8092, 0.9079], ["O", 0.1488, 0.6307, 0.9888], ["Si", 0.0446, 0.1534, 0.8024], ["O", 0.2912, 0.9848, 0.7933], ["O", 0.8718, 0.3952, 0.6579], ["O", 0.2401, 0.7431, 0.4833], ["O", 0.4817, 0.5982, 0.4773], ["O", 0.6421, 0.0998, 0.867], ["Hf", 0.7386, 0.9633, 0.8896], ["Hf", 0.7303, 0.4552, 0.62], ["O", 0.5968, 0.937, 0.6168], ["O", 0.4291, 0.3878, 0.562], ["O", 0.5757, 0.4072, 0.8204], ["O", 0.658, 0.6001, 0.7813], ["Si", 0.2517, 0.8715, 0.76], ["Hf", 0.4131, 0.3593, 0.8268], ["O", 0.8393, 0.0655, 0.6153], ["O", 0.4548, 0.2553, 0.8839], ["O", 0.5874, 0.075, 0.4658]]}, "definitions": "The barrier for holes is the channel's valence edge less the insulator's, and that for electrons is the insulator's conduction edge less the channel's. By our own rule, the glass's valence edge passes over one filled level for every 20 anions, which in oxides usually puts it 0.2 to 0.7 eV under the highest, and with nitrogen can put it further. Its conduction edge passes over up to as many empty levels that are spread over fewer than ten atoms.", "run_times": ["r²SCAN and HSE06 on the channel's crystal in our DFT code (8 atoms): 40 s on 16 vCPUs (AMD EPYC).", "melt, quench and vibrations of the glass with PET-MAD, 6 runs (105 atoms): 2,193 to 2,435 s each on 4 vCPUs (AMD EPYC).", "r²SCAN relaxation of the glass in our DFT code, 6 runs (105 atoms): 224 to 977 s each on 16 vCPUs (AMD EPYC, Intel Xeon).", "levels of the glass in our DFT code, once with HSE06 and twice with dielectric-dependent PBE0, 6 runs (105 atoms): 405 to 776 s each on 16 vCPUs (AMD EPYC, Intel Xeon).", "melt and quench of the insulator on the channel with PET-MAD, 10 runs (224 atoms): 517 to 1,326 s each on 16 vCPUs (AMD EPYC, Intel Xeon).", "r²SCAN relaxation of the stack in our DFT code, 10 runs (224 atoms): 191 to 578 s each on 16 vCPUs (AMD EPYC, Intel Xeon)."]}